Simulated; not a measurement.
{"material": "amorphous SiO₂/largely crystalline HfO₂ with an oxide layer of 75% Lu and 25% Rb", "family": "dipole layers between amorphous silica and largely crystalline hafnia", "design": {"dopant": "Rb", "codopant": "Lu", "share": 75}, "added_cations_1e14_per_cm2": {"Lu": 5.44, "Rb": 1.81}, "method": "Learned potentials made this structure. NEP89 quenched the two films, and PET-MAD relaxed them, and then, with every mass set to 25 u, melted the middle of the stack at 5000 K, held it at 3200 K for 4.5 ps, cooled it to 1400 K in 9 ps and then to 100 K, and relaxed it. r²SCAN at 500 eV (PAW, Γ point, dipole correction) then relaxed it for up to 12 steps, towards 0.12 eV/Å. Atoms tagged 0 stayed where the potentials put them, and those tagged 2 moved as one body. The undoped stacks' and crystalline oxides' values were calculated beforehand in the DFT code, with the same PAW files. A threshold shift is the vacuum step of a blank, which is the same stack with a layer of HfO₂, less this stack's.", "check_against_measurements": "This method missed its check: for six elements, differences between mean shifts were 0.32 V off, where 0.25 was allowed and predicting no change gives 0.44. That supports a large change's direction, and not its size. The other quantities are unchecked. No measured shift was compared for Lu. No measured shift was compared for Rb.", "limits": "There is no silicon channel, gate metal or fixed charge, and the layer was put at the interface by hand. The potentials have no explicit long-range electrostatics. PET-MAD's energies favour large dipoles more than r²SCAN's do, so it probably exaggerates differences between layers. The slab's free faces can set its gap. The melt's height is fixed by an assumed volume for each oxide, which the added thickness mostly repeats.", "note": "This is one small glass. Its step scatters from glass to glass by 0.6 to 1.2 V, depending on the layer, so only the mean of many is a prediction. A state's shares are as the DFT code divides it among the atoms, and another division would give other shares.", "zero_of_the_shifts": "The blank only adds HfO₂ to HfO₂, which should shift nothing, yet its vacuum step lies 0.26 ± 0.05 V from that of the stack with no layer, for an unknown cause. So the zero of these shifts is unsure by about that much, and those from the blank were mostly more negative than the measured ones.", "threshold_shift_of_all_cells_V": {"mean": -0.663, "standard_error": 0.092, "cells": 127, "mean_from_the_stack_with_no_layer": -0.401}, "r2SCAN": {"vacuum_step_hafnia_less_silica_eV": -0.569, "slab_gap_eV": 4.307, "highest_filled_state_shares": {"Si": 0.0, "O": 0.89, "Hf": 0.03, "Lu": 0.08, "Rb": 0.0}, "lowest_empty_state_shares": {"Si": 0.0, "O": 0.39, "Hf": 0.61, "Lu": 0.0, "Rb": 0.0}, "threshold_shift_V": -1.514, "largest_force_left_eV_per_angstrom": 0.09, "dopants": {"Lu": {"effective_coordination_number": 5.41, "oxygen_bond_angstrom": 2.2, "share_of_its_oxygens_on_Si": 0.27, "share_of_its_oxygens_on_Hf": 0.77}, "Rb": {"effective_coordination_number": 7.95, "oxygen_bond_angstrom": 3.178, "share_of_its_oxygens_on_Si": 0.61, "share_of_its_oxygens_on_Hf": 0.44}}, "Si_O_Si_bridges": 44, "oxygens_on_one_Si": 8, "O_O_bonds": 0}, "structure_from_the_learned_potentials": {"cell_angstrom": [10.5, 10.5, 29.0], "elements": "Si Si Si O O Si O Si O O O O O Si O Si O Si O O O Si O O Si O O O O O Si Si Si O Si Si O Si O O O O Si O Si O O O O O Si Si O O O Si Si O O O Si O O Si O O O O O O O O Hf O O O Hf O O O O O O O O O O O Hf Hf O O O O Hf O Hf Hf Hf Hf Hf O O O O Hf O Hf O Hf Hf O O O O Hf O O Hf O Hf Hf Hf O O Hf Hf O Hf Hf O O O O Hf O O O O O O O O O Lu O O O O O Lu Lu Rb O O Lu Lu Rb Lu O O O", "tags": "100000100111101010100010000011111100110000011010001111111110111101101000122212212212222111111221112121211212122211211122211221112212212111221221111111111111111111", "positions_angstrom": [[3.65, 6.367, 12.025], [4.351, 6.326, 8.871], [2.448, 8.462, 8.022], [2.838, 4.144, 6.182], [7.627, 9.33, 5.324], [5.653, 1.527, 7.772], [5.095, 0.828, 9.115], [7.677, 0.293, 6.019], [6.146, 0.677, 6.452], [0.233, 4.064, 12.879], [8.04, 8.113, 12.382], [4.136, 6.178, 10.482], [2.546, 10.174, 13.18], [7.079, 5.138, 6.124], [8.609, 0.204, 12.075], [1.261, 4.443, 6.432], [1.86, 3.409, 10.272], [0.442, 7.311, 6.373], [4.326, 9.783, 11.037], [1.574, 8.473, 6.639], [0.241, 3.421, 5.631], [9.214, 2.897, 5.947], [8.782, 5.621, 12.221], [8.537, 1.519, 5.288], [8.112, 7.9, 5.954], [5.745, 7.101, 8.713], [7.882, 7.853, 7.575], [10.353, 6.924, 7.824], [9.935, 4.308, 10.266], [1.946, 0.841, 15.959], [0.394, 7.267, 9.364], [9.336, 1.425, 11.328], [8.607, 7.003, 11.341], [1.291, 6.041, 9.917], [7.291, 6.694, 8.564], [4.309, 4.074, 6.861], [3.144, 7.874, 12.186], [8.762, 9.429, 13.094], [3.362, 9.729, 8.37], [4.557, 2.524, 7.173], [8.149, 4.062, 5.563], [8.451, 0.153, 7.437], [8.473, 1.536, 8.305], [9.875, 7.629, 10.56], [3.819, 0.045, 9.716], [7.405, 5.312, 7.716], [1.386, 8.519, 9.246], [3.285, 7.091, 7.936], [7.002, 2.208, 8.375], [9.685, 7.836, 5.52], [3.754, 9.337, 12.554], [9.517, 4.213, 11.834], [7.711, 6.532, 10.096], [2.407, 5.35, 12.272], [10.116, 4.62, 16.121], [8.406, 0.939, 15.166], [1.889, 2.099, 11.227], [9.023, 1.24, 9.77], [0.427, 1.481, 11.52], [4.376, 4.826, 8.295], [1.842, 4.164, 13.176], [4.625, 6.076, 13.301], [7.342, 2.039, 14.674], [0.915, 4.504, 9.62], [0.984, 4.418, 8.052], [2.738, 1.078, 10.331], [2.468, 2.716, 12.643], [9.368, 2.627, 7.545], [7.866, 9.954, 14.409], [7.318, 6.586, 5.39], [1.026, 5.926, 5.794], [5.529, 4.662, 5.935], [1.608, 9.718, 19.517], [3.907, 6.256, 21.889], [6.394, 1.01, 23.649], [3.907, 9.756, 21.891], [6.413, 2.807, 19.485], [6.437, 6.257, 21.692], [1.19, 6.252, 21.713], [5.201, 4.476, 20.016], [6.394, 4.508, 23.646], [3.595, 1.003, 23.709], [5.277, 1.005, 20.092], [8.834, 8.004, 23.712], [1.149, 4.503, 23.669], [6.394, 8.013, 23.642], [9.164, 2.75, 21.897], [0.285, 6.196, 18.134], [9.255, 0.698, 18.426], [3.85, 6.257, 15.187], [2.732, 6.139, 17.122], [0.011, 4.433, 20.041], [5.232, 6.229, 18.154], [6.436, 9.764, 21.688], [2.446, 6.254, 23.292], [8.098, 6.552, 18.33], [1.501, 6.18, 19.713], [6.57, 6.061, 19.616], [10.282, 1.001, 22.192], [0.872, 6.199, 16.135], [7.687, 9.755, 23.277], [5.509, 8.07, 19.964], [1.191, 9.755, 21.711], [2.278, 2.95, 17.551], [2.509, 4.478, 19.657], [2.446, 2.752, 23.292], [0.043, 0.964, 20.078], [10.279, 4.501, 22.195], [4.894, 2.551, 18.023], [7.687, 6.254, 23.279], [2.446, 9.754, 23.293], [9.163, 9.752, 21.895], [0.114, 7.973, 20.024], [2.708, 7.814, 19.549], [6.439, 2.753, 21.689], [1.273, 2.75, 19.493], [2.481, 1.071, 19.371], [8.28, 9.326, 18.911], [7.687, 2.751, 23.278], [3.594, 8.004, 23.708], [5.025, 4.506, 22.173], [4.28, 8.022, 18.099], [9.577, 7.947, 18.199], [1.191, 2.748, 21.71], [3.91, 2.755, 21.893], [6.466, 9.961, 19.583], [3.336, 1.095, 17.364], [10.093, 7.74, 16.237], [5.024, 8.008, 22.171], [5.026, 1.006, 22.172], [0.218, 9.764, 18.056], [1.15, 8.005, 23.669], [8.833, 4.501, 23.71], [2.022, 4.44, 14.764], [10.28, 8.004, 22.194], [7.721, 1.213, 19.562], [2.951, 9.615, 17.85], [10.218, 9.077, 13.529], [1.15, 1.005, 23.669], [8.836, 1.0, 23.711], [7.711, 4.426, 19.892], [9.164, 6.253, 21.9], [3.593, 4.505, 23.707], [5.621, 9.533, 17.8], [3.925, 4.482, 18.042], [8.1, 0.55, 16.714], [9.959, 1.237, 14.937], [2.074, 7.366, 14.912], [4.803, 0.996, 15.912], [8.658, 2.826, 11.897], [9.133, 4.488, 18.26], [1.331, 9.555, 14.747], [7.713, 6.172, 14.955], [7.363, 3.34, 17.65], [4.826, 4.606, 15.884], [0.757, 2.695, 15.949], [5.999, 2.82, 16.139], [5.867, 1.538, 12.283], [5.763, 9.71, 15.476], [4.779, 7.819, 15.99], [5.039, 9.42, 13.528], [10.251, 2.492, 17.985]]}, "structure_after_r2SCAN": {"cell_angstrom": [10.5, 10.5, 29.0], "elements": "Si Si Si O O Si O Si O O O O O Si O Si O Si O O O Si O O Si O O O O O Si Si Si O Si Si O Si O O O O Si O Si O O O O O Si Si O O O Si Si O O O Si O O Si O O O O O O O O Hf O O O Hf O O O O O O O O O O O Hf Hf O O O O Hf O Hf Hf Hf Hf Hf O O O O Hf O Hf O Hf Hf O O O O Hf O O Hf O Hf Hf Hf O O Hf Hf O Hf Hf O O O O Hf O O O O O O O O O Lu O O O O O Lu Lu Rb O O Lu Lu Rb Lu O O O", "tags": "100000100111101010100010000011111100110000011010001111111110111101101000122212212212222111111221112121211212122211211122211221112212212111221221111111111111111111", "positions_angstrom": [[3.676, 6.244, 11.998], [4.351, 6.326, 8.871], [2.448, 8.462, 8.022], [2.838, 4.144, 6.182], [7.627, 9.33, 5.324], [5.653, 1.527, 7.772], [5.14, 0.784, 9.1], [7.677, 0.293, 6.019], [6.146, 0.677, 6.452], [0.273, 3.955, 12.851], [8.071, 7.984, 12.359], [4.153, 6.108, 10.456], [2.708, 10.062, 13.132], [7.079, 5.138, 6.124], [8.701, 0.053, 12.008], [1.261, 4.443, 6.432], [1.898, 3.32, 10.215], [0.442, 7.311, 6.373], [4.412, 9.638, 10.965], [1.574, 8.473, 6.639], [0.241, 3.421, 5.631], [9.214, 2.897, 5.947], [8.786, 5.487, 12.199], [8.537, 1.519, 5.288], [8.112, 7.9, 5.954], [5.745, 7.101, 8.713], [7.882, 7.853, 7.575], [10.353, 6.924, 7.824], [9.981, 4.237, 10.259], [2.04, 0.546, 15.857], [0.424, 7.216, 9.366], [9.385, 1.317, 11.304], [8.625, 6.875, 11.329], [1.339, 5.996, 9.903], [7.291, 6.694, 8.564], [4.309, 4.074, 6.861], [3.202, 7.754, 12.179], [8.876, 9.268, 13.012], [3.362, 9.729, 8.37], [4.557, 2.524, 7.173], [8.149, 4.062, 5.563], [8.451, 0.153, 7.437], [8.473, 1.536, 8.305], [9.894, 7.512, 10.561], [3.886, -0.022, 9.712], [7.405, 5.312, 7.716], [1.393, 8.488, 9.252], [3.285, 7.091, 7.936], [7.002, 2.208, 8.375], [9.685, 7.836, 5.52], [3.886, 9.191, 12.497], [9.548, 4.098, 11.817], [7.713, 6.461, 10.081], [2.402, 5.257, 12.212], [10.219, 4.322, 15.994], [8.507, 0.752, 15.045], [1.934, 2.016, 11.184], [9.043, 1.197, 9.746], [0.479, 1.385, 11.458], [4.376, 4.826, 8.295], [1.883, 4.054, 13.115], [4.679, 5.844, 13.203], [7.444, 1.827, 14.5], [0.958, 4.457, 9.622], [0.984, 4.418, 8.052], [2.826, 1.004, 10.344], [2.516, 2.619, 12.593], [9.368, 2.627, 7.545], [8.009, 9.752, 14.34], [7.318, 6.586, 5.39], [1.026, 5.926, 5.794], [5.529, 4.662, 5.935], [1.733, 9.378, 19.351], [4.067, 5.897, 21.726], [6.554, 0.65, 23.486], [4.067, 9.396, 21.728], [6.564, 2.462, 19.332], [6.597, 5.897, 21.529], [1.35, 5.893, 21.55], [5.34, 4.128, 19.847], [6.554, 4.148, 23.483], [3.755, 0.643, 23.546], [5.428, 0.656, 19.93], [8.994, 7.644, 23.549], [1.309, 4.143, 23.506], [6.554, 7.653, 23.479], [9.324, 2.39, 21.734], [0.425, 5.876, 17.986], [9.408, 0.369, 18.267], [3.96, 5.973, 15.116], [2.867, 5.836, 17.007], [0.16, 4.09, 19.879], [5.369, 5.898, 17.992], [6.596, 9.404, 21.525], [2.606, 5.894, 23.129], [8.231, 6.214, 18.186], [1.657, 5.852, 19.559], [6.705, 5.706, 19.457], [10.442, 0.642, 22.029], [0.978, 5.896, 16.003], [7.847, 9.395, 23.114], [5.668, 7.722, 19.801], [1.351, 9.395, 21.548], [2.424, 2.637, 17.421], [2.651, 4.147, 19.532], [2.606, 2.392, 23.129], [0.188, 0.601, 19.908], [10.439, 4.141, 22.032], [5.021, 2.203, 17.887], [7.847, 5.894, 23.116], [2.606, 9.394, 23.13], [9.324, 9.392, 21.732], [0.252, 7.636, 19.866], [2.854, 7.489, 19.416], [6.599, 2.393, 21.526], [1.422, 2.422, 19.343], [2.611, 0.728, 19.217], [8.412, 9.007, 18.699], [7.847, 2.391, 23.115], [3.754, 7.644, 23.545], [5.185, 4.146, 22.01], [4.428, 7.705, 17.978], [9.701, 7.611, 18.049], [1.351, 2.388, 21.547], [4.07, 2.395, 21.73], [6.623, 9.63, 19.436], [3.468, 0.761, 17.23], [10.14, 7.387, 16.077], [5.184, 7.648, 22.008], [5.187, 0.646, 22.009], [0.353, 9.416, 17.868], [1.31, 7.645, 23.506], [8.993, 4.141, 23.547], [2.113, 4.275, 14.696], [10.44, 7.644, 22.031], [7.876, 0.878, 19.402], [3.077, 9.274, 17.686], [10.353, 8.898, 13.367], [1.311, 0.646, 23.506], [8.997, 0.64, 23.548], [7.857, 4.082, 19.766], [9.324, 5.894, 21.737], [3.753, 4.146, 23.544], [5.74, 9.244, 17.666], [4.064, 4.145, 17.923], [8.181, 0.376, 16.587], [10.052, 1.056, 14.793], [2.197, 7.11, 14.825], [4.909, 0.681, 15.755], [8.7, 2.709, 11.879], [9.273, 4.161, 18.127], [1.469, 9.285, 14.634], [7.768, 5.812, 15.041], [7.46, 3.084, 17.497], [4.93, 4.288, 15.732], [0.888, 2.417, 15.832], [6.095, 2.507, 16.008], [5.874, 1.492, 12.224], [5.929, 9.426, 15.377], [4.944, 7.52, 15.864], [5.204, 9.206, 13.413], [10.392, 2.167, 17.835]]}, "run_times": ["melt and quench of 2 cells with the learned potential PET-MAD, 64 runs (162 atoms): 2,003 to 5,338 s each on 4 vCPUs (AMD EPYC, Intel Xeon).", "r²SCAN relaxation, 128 runs (162 atoms): 145 to 901 s each on 16 vCPUs (AMD EPYC, Intel Xeon).", "HSE06 single point, 4 runs (162 atoms): 586 to 920 s each on 16 vCPUs (AMD EPYC, Intel Xeon)."]}